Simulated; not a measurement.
{"formula": "Ni5PtSn2", "space_group": "I4/mmm", "property": "plasma frequency and Fermi velocity", "method": {"name": "r²SCAN", "program": "The DFT code and BoltzTraP2 26.3.1", "known_error": "In our tests on 28 metals, its plasma frequencies missed the measured ones by 13% in the median and were mostly too high, most of all in the magnets Fe and FeSn, at 1.7 and 2.6 times the measured."}, "notes": ["BoltzTraP2 interpolated the bands from 183 irreducible k-points. The sums over the Fermi surface are at 300 K, without spin–orbit coupling. The plasma frequency is Drude's, unscreened. All electrons are taken to have one mean free path λ, which isn't calculated. Correlations that make electrons heavier are left out."], "structure": {"cell": {"a": 5.365, "c": 7.384}, "sites": [["Ni", "2a", 0, 0, 0], ["Ni", "8f", 0.25, 0.25, 0.25], ["Pt", "2b", 0, 0, 0.5], ["Sn", "4c", 0, 0.5, 0]], "relaxed_in": "r²SCAN", "starting_structure": "a calculated one from the Alexandria database"}, "values": {"plasma_frequency_eV": 1.78, "rms_fermi_velocity_1e5_m_per_s": 1.94, "resistivity_times_mean_free_path_1e-16_ohm_m2": 32.5, "lowest_plasma_frequency_eV": 1.78, "highest_plasma_frequency_eV": 1.79, "resistivity_times_mean_free_path_along_best_axis_1e-16_ohm_m2": 30.1, "resistivity_times_mean_free_path_along_worst_axis_1e-16_ohm_m2": 33.9}, "ground_state": {"method": "r²SCAN", "program": "dft", "energy_above_hull_meV_per_atom": 41, "magnetic_order": "none"}, "notes_on_the_results": {"notes": ["The plasma frequency is 1.78 eV in the ab plane and 1.79 along c, with a root mean square of 1.78. On their own k-mesh, these sums have 0.43 states per eV and atom at the Fermi level.", "The resistivity times λ is 33.9 × 10⁻¹⁶ Ω m² in the ab plane and 30.1 along c, with a harmonic mean of 32.5."]}, "run_times": {"this_property": ["r²SCAN single point with band energies, 2 runs (8 atoms, 432 k-points): 11 s (bands at 75 k-points) and 16 s (bands at 183 k-points) on 4 vCPUs (AMD EPYC).", "r²SCAN single point with band energies (8 atoms, 432 k-points, bands at 320 k-points): 15 s on 16 vCPUs (AMD EPYC).", "BoltzTraP2, band interpolation and Boltzmann transport, 2 runs (8 atoms, 8 bands): 6 s (75 irreducible k-points) and 6 s (183 irreducible k-points) on 4 vCPUs (AMD EPYC).", "Together these used 6.6 vCPU-minutes."]}}